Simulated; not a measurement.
{"formula": "Ba6Sn7S20", "space_group": "C2/c", "property": "effective masses", "method": {"name": "r²SCAN+rVV10 without spin–orbit coupling or phonons, as the bare bands' conductivity masses, averaged over each edge's carriers at 300 K", "program": "The DFT code and BoltzTraP2 26.3.1", "known_error": "In our tests against HSE06 with spin–orbit coupling, r²SCAN's mean masses were 8% off for the electrons of 12 semiconductors and 13% off for the holes of nine, which were mostly too light."}, "notes": ["A carrier's mass is the harmonic mean over directions.", "The distance to the next band is the least at one k-point, among the states within 0.1 eV of the edge.", "A density-of-states mass gives the effective density of states at 300 K, and can lie under the conductivity mass where a band isn't parabolic.", "Spin–orbit coupling on its heavy atoms can change the masses markedly.", "The remaining notes are on the crystal's structure and ground state.", "The gap in r²SCAN+rVV10 is typically 20 to 30% too narrow, by our tests."], "values": {"electron_mass_mₑ": 1.1, "electron_masses_by_direction_mₑ": {"along c": 0.52, "along b": 1.3, "normal to the bc plane": 7.4}, "electron_density_of_states_mass_mₑ": 1.6, "effective_density_of_conduction_states_at_300_K_per_cm3": 5.3e+19, "conduction_bottom_at": "Γ", "distance_to_the_next_conduction_band_eV": 0.05, "hole_mass_mₑ": 2.6, "hole_masses_by_direction_mₑ": {"at 17° from [10−1]": 1.4, "along b": 4.2, "at 13° from [101]": 4.8}, "hole_density_of_states_mass_mₑ": 2.2, "effective_density_of_valence_states_at_300_K_per_cm3": 7.9e+19, "valence_top_at": "Γ", "distance_to_the_next_valence_band_eV": 0.0}, "structure": {"cell": {"a": 24.554, "b": 6.366, "c": 23.123, "beta": 89.57}, "sites": [["Ba", "8f", 0.0366, 0.2407, 0.4241], ["Ba", "8f", 0.1557, 0.1991, 0.2005], ["Ba", "8f", 0.236, 0.1833, 0.3983], ["Sn", "4e", 0, 0.6539, 0.25], ["Sn", "8f", 0.088, 0.3975, 0.5978], ["Sn", "8f", 0.1427, 0.2636, 0.823], ["Sn", "8f", 0.1737, 0.298, 0.9989], ["S", "8f", 0.0081, 0.2567, 0.5573], ["S", "8f", 0.0344, 0.406, 0.1819], ["S", "8f", 0.0623, 0.0779, 0.7866], ["S", "8f", 0.0981, 0.2262, 0.0709], ["S", "8f", 0.1292, 0.1075, 0.9209], ["S", "8f", 0.1341, 0.3714, 0.3302], ["S", "8f", 0.1538, 0.2914, 0.6669], ["S", "8f", 0.1587, 0.3294, 0.506], ["S", "8f", 0.222, 0.1011, 0.7857], ["S", "8f", 0.2395, 0.1723, 0.07]], "relaxed_in": "r²SCAN+rVV10", "starting_structure": "a measured one from the Crystallography Open Database"}, "ground_state": {"method": "r²SCAN+rVV10", "program": "dft", "energy_above_hull_meV_per_atom": 18, "magnetic_order": "none"}, "run_times": {"this_property": ["r²SCAN+rVV10 single point with band energies, 6 runs (66 atoms, 12 k-points): from 43 s (bands at 17 k-points) to 7.7 min (bands at 320 k-points) on 16 vCPUs (AMD EPYC), summing to 28 min.", "BoltzTraP2, band interpolation and Boltzmann transport (66 atoms, 20 bands, 577 irreducible k-points): 9 s on 4 vCPUs (AMD EPYC).", "Together these used 7.4 vCPU-hours."]}}